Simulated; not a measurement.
{"formula": "Rb2AgPSe4", "space_group": "P-1", "property": "relaxed structure and formation energy", "method": {"name": "r²SCAN+rVV10", "program": "dft"}, "notes": ["A learned potential took the relaxation's first steps, and DFT finished it. No distortion of lower symmetry was looked for, except any that an order of spins or orbitals brings, so the crystal may be unstable against one.", "The hull is built from a list of measured and predicted phases of these elements, in the same method. Most of those were relaxed by a learned potential and then loosely by DFT, which in a few left the potential's cell as it was.", "In our tests the cohesive energies of 22 transition metals missed by 0.4 eV per atom on average, and a compound carries its elements' errors in proportion.", "A label such as Rb1 counts that element's sites, in the structure's order.", "The formation energy is relative to bcc Rb, fcc Ag, black P (measured enthalpies usually start from red P or else from white P, which lies higher) and trigonal Se.", "Our list of phases has no other structure of this formula, so none was compared.", "r²SCAN+rVV10 puts Cu's and Ag's filled d levels too high, so such a compound's gap is typically 0.6 to 1.1 eV too narrow, and can close."], "values": {"formation_energy_eV_per_atom": -0.762, "energy_above_hull_meV_per_atom": 2, "cohesive_energy_eV_per_atom": 3.16, "band_gap_eV": 1.71, "gap_is_direct": false, "least_direct_gap_eV": 1.77, "density_g_per_cm3": 4.34, "volume_Å3_per_atom": 29.95, "magnetic_order": "none", "dimensions_of_bonding": 3, "is_polar": false, "nearest_neighbours_Å": {"P–Se": 2.19, "Ag–Se": 2.57, "Rb–Se": 3.36}, "neighbours": {"Rb1": "9 Se at 3.42 to 4.28 Å, 2 Ag at 3.70 and 4.07 Å and 2 Rb at 4.25 and 4.32 Å [1 more Se at 4.64 Å]", "Rb2": "7 Se at 3.36 to 3.58 Å", "Ag": "4 Se at 2.57 to 2.91 Å [AgSe₄, with angles of 80 to 126°]", "P": "4 Se (1 at 2.19, 1 at 2.22 and 2 at 2.23 Å)", "Se1 and Se4": "1 P at 2.22 to 2.23 Å, 1 Ag at 2.57 to 2.68 Å (P–Se–Ag 88 to 109°) and 4 Rb at 3.36 to 3.94 Å", "Se2": "1 P at 2.23 Å, 2 Ag at 2.65 and 2.91 Å and 3 Rb (1 at 3.42, 1 at 3.45 and 1 at 3.63 Å)", "Se3": "1 P at 2.19 Å and 5 Rb (4 at 3.51 to 3.59 and 1 at 4.28 Å)"}, "shortest_distances_of_other_pairs_Å": {"Ag–Ag": 3.6, "Rb–P": 4.0}, "lowest_mixture_of_other_formulas": [{"formula": "Rb3PSe4", "space_group": "Pnma", "share_of_atoms": 0.5, "formation_energy_eV_per_atom": -1.056, "structure_is_from": "Alexandria"}, {"formula": "RbAgPSe3", "space_group": "P2_1/c", "share_of_atoms": 0.375, "formation_energy_eV_per_atom": -0.593, "structure_is_by_analogy": true}, {"formula": "AgSe2", "space_group": "Pa-3", "share_of_atoms": 0.062, "formation_energy_eV_per_atom": -0.088, "structure_is_by_analogy": true}, {"formula": "Ag2Se", "space_group": "P2_12_12_1", "share_of_atoms": 0.062, "formation_energy_eV_per_atom": -0.125, "structure_is_from": "the Materials Project"}], "energy_above_that_mixture_meV_per_atom": 2}, "structure": {"cell": {"a": 6.899, "b": 7.135, "c": 11.286, "alpha": 94.96, "beta": 107.94, "gamma": 111.48}, "sites": [["Rb", "2i", 0.0597, 0.0152, 0.3074], ["Rb", "2i", 0.3561, 0.731, 0.1049], ["Ag", "2i", 0.2894, 0.583, 0.416], ["P", "2i", 0.367, 0.6513, 0.7341], ["Se", "2i", 0.0661, 0.574, 0.7878], ["Se", "2i", 0.3343, 0.362, 0.6208], ["Se", "2i", 0.3294, 0.2194, 0.0924], ["Se", "2i", 0.3785, 0.8806, 0.6126]], "relaxed_in": "r²SCAN+rVV10", "before_relaxation": {"source": "a guess, made by putting other elements into another crystal's structure, and relaxing or resizing it with learned potentials", "space_group": "P-1", "cell": {"a": 6.956, "b": 7.223, "c": 11.422, "alpha": 95.09, "beta": 107.23, "gamma": 111.09}, "sites": [["Rb", "2i", 0.0698, 0.0155, 0.3139], ["Rb", "2i", 0.3516, 0.7273, 0.1031], ["Ag", "2i", 0.2866, 0.5714, 0.4216], ["P", "2i", 0.3581, 0.6494, 0.7316], ["Se", "2i", 0.0567, 0.5748, 0.7828], ["Se", "2i", 0.3386, 0.364, 0.6254], ["Se", "2i", 0.3477, 0.2206, 0.0969], ["Se", "2i", 0.3719, 0.8744, 0.6103]]}}, "notes_on_the_results": {"notes": ["Through its 4 Se, Ag shares edges with 1 Ag and 1 P, and corners with 2 P. Through its 4 Se, P shares an edge with 1 Ag, and corners with 2 Ag. That count leaves out Rb.", "No moments survive from a start with parallel spins.", "The band gap is indirect, from the zone-boundary point k = (0, 0, 0.5) to Γ. The least direct gap lies at Γ. Here k is in the reciprocal axes of the conventional cell."], "on_the_method": {"known_error": "On compounds with a large volume per atom in our tests, it missed measured formation enthalpies by 0.06 eV per atom and volumes by 1.7% on average. Its competing phases and elements may have used any of our builds. Put on one zero, their energies agreed within 0.13 meV per atom in nine of ten, but about one magnetic run in fifty ended in another state."}}, "run_times": {"relaxation_and_ground_state": ["The learned potential PET-MAD, first guess at the structure, which DFT may not use (16 atoms): 9 s on 4 vCPUs (AMD EPYC).", "r²SCAN+rVV10 single point, 2 runs (16 atoms): 6 s (24 k-points, spin-polarised) and 22 s (90 k-points) on 16 vCPUs.", "r²SCAN+rVV10 relaxation (16 atoms, 24 k-points, 7 steps): 24 s on 16 vCPUs (Intel Xeon).", "r²SCAN+rVV10 single point with band energies, 2 runs (16 atoms, 24 k-points): 15 s (bands at 22 k-points) and 36 s (bands at 91 k-points) on 16 vCPUs (Intel Xeon).", "Together these used 28 vCPU-minutes."]}}